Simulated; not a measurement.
{"series": "Capture at the (+1/0) level of Sc on a group-IV site, in several hosts", "what_changes": "the host", "about": "These values are gathered from the members' own records, and the series may have further members that aren't given here. A pair of members is compared in the methods that have both. The methods disagree on it if two put it in opposite orders, each by more than any stated margin, and it's otherwise too close to tell if one is within that margin. Signs are counted likewise. A percentage is null where the mean size is within the margin. Agreement between methods doesn't show that they're right.", "quantities": [{"quantity": "the level above the valence band, in eV", "methods_and_checks": ["DFT, in supercells of 120 to 224 sites, with the screened hybrid HSE06, r²SCAN with 1/ε∞ of exact exchange (DD-r²SCAN), the middle-range hybrid HISS and plain r²SCAN. Each has its own band edges and its own curves, along the line between the two charges' minima. A small v is a vacancy. HSE06's levels passed their lab check, missing 55 measured ones, mostly in Si, Ge and GaN, by 0.13 eV on average (10% of the gap), while HISS's and r²SCAN's failed it. HSE06's differences within a host missed by 0.14 eV, nearly their own mean size, its only three in oxides were about 0.4 eV too shallow, and no gate oxide or silicon nitride was checked."], "members": [{"member": "Sc_Si in 3C-SiC", "note": "Its own record has further notes. It's outside the gap in r²SCAN.", "HSE06": 0.05, "DD-r²SCAN": 0.21, "HISS": 0.27, "r²SCAN": -0.17}, {"member": "Sc_C in diamond", "note": "Its own record has further notes.", "HSE06": 0.79, "DD-r²SCAN": 0.98, "HISS": 1.17}], "agreement": {"margin": 0.03, "all methods": {"on_each_member's_sign": {"agree": 1, "disagree": 1}, "on_each_pair's_order": {"agree": 1, "disagree": 0}}, "DD-r²SCAN against HSE06": {"on_each_member's_sign": {"agree": 2, "disagree": 0}, "on_each_pair's_order": {"agree": 1, "disagree": 0}, "mean_difference": 0.175, "mean_absolute_difference_as_percent_of_the_mean_size": 41.7, "mean_absolute_difference_in_changes_between_members_as_percent_of_their_mean_size": 4.1}, "HISS against HSE06": {"on_each_member's_sign": {"agree": 2, "disagree": 0}, "on_each_pair's_order": {"agree": 1, "disagree": 0}, "mean_difference": 0.3, "mean_absolute_difference_as_percent_of_the_mean_size": 71.4, "mean_absolute_difference_in_changes_between_members_as_percent_of_their_mean_size": 21.6}}}, {"quantity": "the mean of the two charges' relaxation energies, in eV", "methods_and_checks": ["DFT, in supercells of 120 to 224 sites, with the screened hybrid HSE06, r²SCAN with 1/ε∞ of exact exchange (DD-r²SCAN), the middle-range hybrid HISS and plain r²SCAN. Each has its own band edges and its own curves, along the line between the two charges' minima. A small v is a vacancy. These missed their lab check: 20 in HSE06, mostly in GaN, were too large by 0.17 eV on average (53% of their mean), as an offset and not a factor, though changes within a host were good to 28%."], "members": [{"member": "Sc_Si in 3C-SiC", "note": "Its own record has further notes. HSE06's and DD-r²SCAN's rest on an extended curve. In HSE06, DD-r²SCAN and HISS Sc_Si(0) changes its electronic state on the way to the conduction band, probably as its remaining hole hops to the carrier's atom.", "HSE06": 0.4, "DD-r²SCAN": 0.45, "HISS": 0.52}, {"member": "Sc_C in diamond", "note": "Its own record has further notes.", "HSE06": 0.13, "DD-r²SCAN": 0.13, "HISS": 0.26}], "agreement": {"margin": 0.03, "all methods": {"on_each_member's_sign": {"agree": 2, "disagree": 0}, "on_each_pair's_order": {"agree": 1, "disagree": 0}}, "DD-r²SCAN against HSE06": {"on_each_member's_sign": {"agree": 2, "disagree": 0}, "on_each_pair's_order": {"agree": 1, "disagree": 0}, "mean_difference": 0.025, "mean_absolute_difference_as_percent_of_the_mean_size": 9.4, "mean_absolute_difference_in_changes_between_members_as_percent_of_their_mean_size": 18.5}, "HISS against HSE06": {"on_each_member's_sign": {"agree": 2, "disagree": 0}, "on_each_pair's_order": {"agree": 1, "disagree": 0}, "mean_difference": 0.125, "mean_absolute_difference_as_percent_of_the_mean_size": 47.2, "mean_absolute_difference_in_changes_between_members_as_percent_of_their_mean_size": 3.7}}}, {"quantity": "the classical barrier to capturing a hole, in eV, where the level is in the gap and the curves give one under 2.5", "methods_and_checks": ["DFT, in supercells of 120 to 224 sites, with the screened hybrid HSE06, r²SCAN with 1/ε∞ of exact exchange (DD-r²SCAN), the middle-range hybrid HISS and plain r²SCAN. Each has its own band edges and its own curves, along the line between the two charges' minima. A small v is a vacancy. These missed their lab check: half of 16 in HSE06 were 0.12 to 2.3 eV where the measured activation energy is under 0.09, so a high one doesn't show that the real capture is slow."], "members": [{"member": "Sc_Si in 3C-SiC", "note": "Its own record has further notes. HSE06's and DD-r²SCAN's rest on an extended curve.", "HSE06": 0.08, "DD-r²SCAN": 0.03, "HISS": 0.03}, {"member": "Sc_C in diamond", "note": "Its own record has further notes. HSE06's is not found, as too few points count. DD-r²SCAN's and HISS's rest on an extended curve."}]}]}